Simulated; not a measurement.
{"material": "amorphous SiO₂/largely crystalline HfO₂ with an oxide layer of 75% Zr and 25% Pr", "family": "dipole layers between amorphous silica and largely crystalline hafnia", "design": {"dopant": "Pr", "codopant": "Zr", "share": 75}, "added_cations_1e14_per_cm2": {"Pr": 1.81, "Zr": 5.44}, "method": "Learned potentials made this structure. NEP89 quenched the two films, and PET-MAD relaxed them, and then, with every mass set to 25 u, melted the middle of the stack at 5000 K, held it at 3200 K for 4.5 ps, cooled it to 1400 K in 9 ps and then to 100 K, and relaxed it. r²SCAN in our DFT code at 500 eV (PAW, Γ point, dipole correction) then relaxed it for up to 12 steps, towards 0.12 eV/Å. Atoms tagged 0 stayed where the potentials put them, and those tagged 2 moved as one body. The undoped stacks' and crystalline oxides' values were calculated beforehand in our DFT code, with the same PAW files. A threshold shift is the vacuum step of a blank, which is the same stack with a layer of HfO₂, less this stack's. The learned potential is poor for open 4f shells, so it melted La in place of Pr, and only the DFT relaxation tells the two apart. There Pr is trivalent, with its 4f electrons held in the core, so their levels are left out of the gap.", "check_against_measurements": "This method missed its check: for six elements, differences between mean shifts were 0.32 V off, where 0.25 was allowed and predicting no change gives 0.44. That supports a large change's direction, and not its size. The other quantities are unchecked. No measured shift was compared for Pr. No measured shift was compared for Zr.", "limits": "There is no silicon channel, gate metal or fixed charge, and the layer was put at the interface by hand. The potentials have no explicit long-range electrostatics. PET-MAD's energies favour large dipoles more than r²SCAN's do, so it probably exaggerates differences between layers. The slab's free faces can set its gap. The melt's height is fixed by an assumed volume for each oxide, which the added thickness mostly repeats.", "note": "This is one small glass. Its step scatters from glass to glass by 0.6 to 1.2 V, depending on the layer, so only the mean of many is a prediction. A state's shares are as our DFT code divides it among the atoms, and another division would give other shares.", "caution": "Some of these results are doubtful; see the notes after them.", "zero_of_the_shifts": "The blank only adds HfO₂ to HfO₂, which should shift nothing, yet its vacuum step lies 0.26 ± 0.05 V from that of the stack with no layer, for an unknown cause. So the zero of these shifts is unsure by about that much, and those from the blank were mostly more negative than the measured ones.", "threshold_shift_of_all_cells_V": {"mean": -0.261, "standard_error": 0.068, "cells": 128, "mean_from_the_stack_with_no_layer": 0.004}, "r2SCAN": {"vacuum_step_hafnia_less_silica_eV": 0.531, "slab_gap_eV": 3.657, "highest_filled_state_shares": {"Si": 0.0, "O": 0.95, "Hf": 0.05, "Zr": 0.0, "Pr": 0.0}, "lowest_empty_state_shares": {"Si": 0.29, "O": 0.68, "Hf": 0.0, "Zr": 0.02, "Pr": 0.0}, "threshold_shift_V": -2.326, "largest_force_left_eV_per_angstrom": 0.1, "dopants": {"Pr": {"effective_coordination_number": 5.06, "oxygen_bond_angstrom": 2.348, "share_of_its_oxygens_on_Si": 0.22, "share_of_its_oxygens_on_Hf": 0.56}, "Zr": {"effective_coordination_number": 4.69, "oxygen_bond_angstrom": 2.03, "share_of_its_oxygens_on_Si": 0.27, "share_of_its_oxygens_on_Hf": 0.58}}, "Si_O_Si_bridges": 45, "oxygens_on_one_Si": 6, "O_O_bonds": 0}, "structure_from_the_learned_potentials": {"cell_angstrom": [10.5, 10.5, 29.0], "elements": "Si O O Si O O Si O O O O O O O O O O O Si Si O Si O O O O Si Si O O Si O O Si Si O Si O Si Si O O O O Si Si O O O O O O O Si Si O O O Si Si Si O O Si O O O Si O O O Si O O O O Hf O O O O Hf O O O O Hf O O O O O O Hf O Hf O O Hf O O O O Hf Hf Hf Hf Hf O Hf Hf Hf Hf O Hf Hf Hf O Hf O O O O Hf O Hf O O O O O O O O O O Hf O O Hf O Hf O O O O O Zr O O O O O O Zr O O Zr Pr O O Pr O Zr Zr Zr O", "tags": "00100110100011011001000010011011101100100111100001101101110010010111010111121121111211222212122221221222112121112122112211122111221212221122211211111111111111111111111", "positions_angstrom": [[9.808, 4.388, 5.906], [6.827, 3.411, 7.7], [8.805, 7.501, 12.15], [0.954, 9.727, 6.354], [6.502, 7.398, 5.358], [4.96, 6.781, 9.756], [2.919, 4.424, 9.045], [2.878, 5.903, 8.262], [8.806, 7.594, 9.638], [0.759, 0.532, 5.368], [5.803, 4.938, 5.91], [9.678, 7.114, 7.362], [5.193, 5.494, 12.152], [4.865, 0.449, 11.262], [9.866, 4.404, 7.521], [2.953, 8.28, 9.148], [9.985, 1.15, 12.083], [4.779, 7.23, 7.195], [6.358, 0.833, 6.342], [8.924, 0.269, 11.087], [8.28, 4.0, 5.512], [10.03, 7.358, 5.798], [0.396, 3.266, 5.414], [7.738, 0.859, 7.24], [6.362, 4.412, 10.084], [0.888, 8.255, 5.672], [6.811, 3.658, 6.104], [9.78, 7.973, 10.912], [2.38, 9.824, 11.097], [4.859, 0.7, 7.058], [10.413, 3.46, 8.668], [6.03, 7.877, 11.963], [7.566, 6.743, 15.385], [3.263, 0.778, 7.492], [5.831, 3.391, 8.951], [2.652, 3.752, 13.396], [3.914, 7.117, 8.538], [10.159, 9.804, 7.376], [6.072, 1.574, 11.122], [6.037, 6.415, 6.553], [4.265, 3.652, 8.519], [0.702, 3.786, 11.66], [5.943, 1.895, 9.536], [1.508, 3.627, 8.723], [4.894, 6.897, 11.393], [0.844, 1.93, 6.219], [7.196, 6.24, 7.712], [6.655, 10.052, 5.361], [10.175, 5.834, 5.232], [2.529, 1.824, 11.525], [3.021, 4.377, 10.668], [2.39, 1.992, 6.782], [0.866, 7.476, 10.753], [3.341, 0.661, 10.71], [7.415, 8.677, 5.755], [10.131, 9.533, 11.159], [9.442, 3.208, 9.831], [3.21, 0.881, 9.111], [9.21, 0.554, 7.888], [8.287, 7.394, 8.13], [2.269, 3.509, 11.882], [6.299, 2.237, 5.497], [8.869, 8.301, 5.111], [2.334, 8.206, 10.664], [10.222, 1.77, 7.418], [7.412, 9.099, 13.85], [7.682, 9.686, 11.286], [6.208, 4.312, 11.711], [7.6, 8.695, 7.397], [9.074, 0.546, 9.458], [2.43, 9.941, 7.022], [7.474, 8.501, 12.369], [4.299, 7.239, 14.998], [0.672, 9.144, 14.118], [6.198, 5.475, 20.165], [6.245, 9.03, 23.878], [6.305, 4.171, 18.48], [5.976, 9.485, 16.274], [2.746, 9.032, 23.88], [7.977, 3.027, 18.124], [1.002, 5.549, 18.36], [0.926, 6.923, 19.768], [9.776, 2.765, 19.884], [4.491, 6.627, 21.876], [9.533, 9.423, 16.385], [0.941, 8.388, 18.252], [4.49, 2.629, 23.452], [9.743, 6.591, 23.837], [0.993, 9.351, 22.067], [2.743, 3.777, 23.889], [2.723, 7.985, 20.051], [6.241, 1.336, 23.823], [4.469, 3.17, 18.313], [2.744, 10.466, 22.346], [0.985, 1.381, 21.867], [6.245, 10.467, 22.35], [4.489, 1.376, 21.866], [2.634, 0.238, 20.17], [9.744, 10.471, 22.353], [9.745, 9.034, 23.884], [9.703, 5.504, 20.203], [4.494, 9.349, 22.061], [7.994, 1.38, 21.87], [4.495, 7.883, 23.456], [0.964, 1.64, 19.654], [8.001, 1.668, 19.726], [0.991, 2.629, 23.457], [9.752, 4.286, 18.421], [6.238, 3.778, 23.88], [0.865, 10.033, 15.954], [7.928, 6.846, 19.724], [9.607, 9.465, 18.543], [7.996, 7.883, 23.457], [3.239, 10.119, 13.71], [6.241, 5.217, 22.356], [2.742, 5.218, 22.362], [4.495, 6.915, 19.794], [4.458, 0.328, 18.306], [0.994, 7.885, 23.462], [9.741, 1.338, 23.827], [6.276, 2.756, 19.989], [6.241, 8.042, 19.992], [6.204, 0.25, 20.226], [9.743, 5.221, 22.363], [7.996, 6.629, 21.875], [4.478, 1.705, 19.763], [9.796, 0.234, 20.166], [7.922, 0.242, 18.316], [7.994, 4.103, 22.07], [7.997, 9.352, 22.064], [2.838, 5.474, 20.198], [2.744, 6.59, 23.833], [4.541, 5.713, 18.12], [2.739, 1.336, 23.818], [0.992, 4.104, 22.075], [6.246, 6.587, 23.827], [6.142, 9.55, 18.542], [2.662, 2.75, 20.0], [4.489, 4.1, 22.064], [7.991, 2.631, 23.457], [9.741, 3.78, 23.889], [2.683, 4.23, 18.547], [9.673, 3.368, 13.919], [0.989, 6.632, 21.879], [7.641, 4.367, 12.44], [7.971, 5.518, 18.231], [6.002, 4.357, 16.302], [4.476, 5.579, 16.125], [4.454, 8.307, 18.249], [5.534, 2.847, 11.998], [0.854, 0.351, 17.96], [2.728, 9.428, 16.407], [1.082, 1.107, 14.774], [9.618, 8.008, 19.945], [7.738, 8.567, 15.792], [2.859, 4.566, 16.401], [9.862, 4.436, 16.403], [2.767, 9.432, 18.594], [1.127, 3.446, 15.25], [3.372, 7.446, 11.657], [7.682, 1.543, 11.462], [8.041, 4.587, 15.13], [1.064, 3.027, 18.04], [4.232, 9.171, 15.137], [1.316, 0.038, 13.011], [9.351, 3.139, 12.016], [7.852, 8.255, 18.024]]}, "structure_after_r2SCAN": {"cell_angstrom": [10.5, 10.5, 29.0], "elements": "Si O O Si O O Si O O O O O O O O O O O Si Si O Si O O O O Si Si O O Si O O Si Si O Si O Si Si O O O O Si Si O O O O O O O Si Si O O O Si Si Si O O Si O O O Si O O O Si O O O O Hf O O O O Hf O O O O Hf O O O O O O Hf O Hf O O Hf O O O O Hf Hf Hf Hf Hf O Hf Hf Hf Hf O Hf Hf Hf O Hf O O O O Hf O Hf O O O O O O O O O O Hf O O Hf O Hf O O O O O Zr O O O O O O Zr O O Zr Pr O O Pr O Zr Zr Zr O", "tags": "00100110100011011001000010011011101100100111100001101101110010010111010111121121111211222212122221221222112121112122112211122111221212221122211211111111111111111111111", "positions_angstrom": [[9.808, 4.388, 5.906], [6.827, 3.411, 7.7], [8.745, 7.512, 12.132], [0.954, 9.727, 6.354], [6.502, 7.398, 5.358], [4.947, 6.82, 9.763], [2.9, 4.418, 9.04], [2.878, 5.903, 8.262], [8.799, 7.584, 9.629], [0.759, 0.532, 5.368], [5.803, 4.938, 5.91], [9.678, 7.114, 7.362], [5.033, 5.499, 12.112], [4.744, 0.462, 11.238], [9.866, 4.404, 7.521], [2.928, 8.28, 9.109], [9.851, 1.206, 11.988], [4.779, 7.23, 7.195], [6.358, 0.833, 6.342], [8.806, 0.273, 11.052], [8.28, 4.0, 5.512], [10.03, 7.358, 5.798], [0.396, 3.266, 5.414], [7.738, 0.859, 7.24], [6.304, 4.43, 10.056], [0.888, 8.255, 5.672], [6.811, 3.658, 6.104], [9.737, 7.99, 10.921], [2.252, 9.862, 10.999], [4.859, 0.7, 7.058], [10.396, 3.456, 8.67], [5.991, 7.854, 11.99], [7.126, 6.81, 15.033], [3.263, 0.778, 7.492], [5.818, 3.38, 8.938], [2.445, 3.765, 13.391], [3.914, 7.117, 8.538], [10.159, 9.804, 7.376], [5.949, 1.57, 11.105], [6.037, 6.415, 6.553], [4.265, 3.652, 8.519], [0.555, 3.842, 11.591], [5.909, 1.884, 9.514], [1.493, 3.613, 8.692], [4.827, 6.939, 11.398], [0.844, 1.93, 6.219], [7.196, 6.24, 7.712], [6.655, 10.052, 5.361], [10.175, 5.834, 5.232], [2.388, 1.877, 11.447], [2.93, 4.39, 10.661], [2.39, 1.992, 6.782], [0.818, 7.516, 10.72], [3.219, 0.694, 10.703], [7.415, 8.677, 5.755], [10.05, 9.558, 11.184], [9.347, 3.173, 9.756], [3.178, 0.908, 9.094], [9.21, 0.554, 7.888], [8.287, 7.394, 8.13], [2.115, 3.539, 11.866], [6.299, 2.237, 5.497], [8.869, 8.301, 5.111], [2.28, 8.249, 10.614], [10.222, 1.77, 7.418], [7.41, 9.295, 13.714], [7.599, 9.635, 11.133], [6.061, 4.335, 11.666], [7.6, 8.695, 7.397], [9.038, 0.541, 9.442], [2.43, 9.941, 7.022], [7.426, 8.533, 12.321], [3.908, 7.344, 14.768], [0.463, 9.118, 13.97], [5.702, 5.648, 19.901], [5.73, 9.218, 23.619], [5.814, 4.33, 18.214], [5.565, 9.595, 16.026], [2.232, 9.221, 23.621], [7.497, 3.176, 17.834], [0.506, 5.686, 18.166], [0.427, 7.104, 19.523], [9.289, 2.936, 19.619], [3.977, 6.815, 21.617], [9.058, 9.5, 16.178], [0.444, 8.527, 17.975], [3.975, 2.817, 23.193], [9.229, 6.779, 23.578], [0.479, 9.54, 21.808], [2.229, 3.966, 23.631], [2.227, 8.152, 19.8], [5.726, 1.524, 23.564], [3.97, 3.335, 18.063], [2.229, 10.655, 22.088], [0.471, 1.569, 21.608], [5.731, 10.656, 22.091], [3.975, 1.565, 21.608], [2.13, 0.42, 19.919], [9.23, 10.659, 22.094], [9.23, 9.223, 23.626], [9.18, 5.686, 19.946], [3.98, 9.538, 21.802], [7.479, 1.568, 21.612], [3.981, 8.071, 23.198], [0.475, 1.797, 19.406], [7.508, 1.835, 19.46], [0.476, 2.817, 23.198], [9.257, 4.457, 18.196], [5.724, 3.966, 23.621], [0.404, 10.029, 15.789], [7.43, 6.998, 19.48], [9.111, 9.627, 18.323], [7.482, 8.072, 23.198], [2.997, 10.29, 13.55], [5.727, 5.406, 22.097], [2.228, 5.407, 22.104], [4.018, 7.069, 19.526], [3.967, 0.489, 18.051], [0.48, 8.073, 23.203], [9.227, 1.527, 23.569], [5.79, 2.933, 19.717], [5.75, 8.22, 19.758], [5.702, 0.438, 19.961], [9.229, 5.409, 22.104], [7.482, 6.817, 21.616], [3.984, 1.876, 19.509], [9.289, 0.417, 19.91], [7.431, 0.39, 18.059], [7.48, 4.291, 21.811], [7.483, 9.54, 21.806], [2.385, 5.653, 19.93], [2.229, 6.778, 23.574], [4.155, 5.888, 17.81], [2.225, 1.524, 23.559], [0.478, 4.293, 21.816], [5.732, 6.776, 23.569], [5.653, 9.708, 18.314], [2.161, 2.924, 19.764], [3.974, 4.288, 21.806], [7.477, 2.82, 23.198], [9.226, 3.968, 23.63], [2.193, 4.394, 18.323], [9.377, 3.341, 13.841], [0.475, 6.82, 21.62], [7.481, 4.42, 12.396], [7.487, 5.669, 17.961], [5.552, 4.424, 16.021], [4.021, 5.644, 15.824], [3.975, 8.468, 18.0], [5.397, 2.866, 11.936], [0.366, 0.483, 17.728], [2.287, 9.53, 16.234], [0.676, 1.118, 14.637], [9.123, 8.182, 19.713], [7.308, 8.595, 15.628], [2.35, 4.764, 16.214], [9.483, 4.611, 16.194], [2.286, 9.592, 18.376], [0.75, 3.43, 15.212], [3.322, 7.527, 11.624], [7.546, 1.503, 11.471], [7.64, 4.627, 14.985], [0.608, 3.151, 17.764], [3.818, 9.264, 15.026], [1.07, 0.065, 12.905], [9.196, 3.176, 11.957], [7.36, 8.382, 17.804]]}, "notes_on_the_results": {"known_limit": "Where our DFT code holds a lanthanide's 4f shell in the core, it uses pslibrary's PAW files with an added f projector. That projector was set by agreement with VASP, so a repeat in VASP isn't wholly independent. "}, "run_times": ["melt and quench of 2 cells with the learned potential PET-MAD, 64 runs (167 atoms): 2,138 to 7,939 s each on 4 vCPUs (AMD EPYC, Intel Xeon).", "r²SCAN relaxation in our DFT code, 128 runs (167 atoms): 136 to 1,283 s each on 16 vCPUs (AMD EPYC, Intel Xeon).", "HSE06 single point in our DFT code, 4 runs (167 atoms): 531 to 1,352 s each on 16 vCPUs (AMD EPYC, Intel Xeon)."]}